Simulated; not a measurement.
{"formula": "Mg2C", "space_group": "Fm-3m", "property": "Seebeck coefficient against doping and temperature", "of": {"carriers": "electrons"}, "method": {"name": "Boltzmann equation at a constant relaxation time, on r²SCAN's bands with spin–orbit coupling", "program": "The DFT code and BoltzTraP2 26.3.1"}, "notes": ["BoltzTraP2 interpolated the bands from 330 k-points that symmetry leaves distinct, and misses further points near the edges by about 1 meV.", "Each mass is that of one parabolic band with as many electrons and the same conductivity or Seebeck coefficient. Those are of the electrons alone, and count the undoped crystal's own among them.", "While one sign of carrier conducts, the coefficient depends on how the relaxation time changes with energy, and not on its length. The second set of values has scattering in proportion to the density of states, which in doped crystals missed measurements by more, nearly always falling short, and sometimes had the wrong sign.", "The highest power factor is sought among the dopings of 10¹⁷ to 10²¹ per cm³ that give the coefficient the carriers' own sign, and leave the Fermi level within 0.5 eV of the gap.", "Doping only moves the Fermi level in the static crystal's bands, which is crude at 10²¹ per cm³. Phonon drag and polarons are left out, and whether the crystal can be so doped or so heated isn't calculated.", "The remaining notes are on the crystal's structure and ground state.", "The gap in r²SCAN is typically 20 to 30% too narrow, by our tests."], "caution": "Some of these results are doubtful; see the notes after them.", "values": {"net_doping_per_cm3": [1e+18, 1e+19, 1e+20, 1e+21], "seebeck_coefficient_microvolt_per_K": {"300 K": [-426, -234, -80, null], "600 K": [-517, -321, -142, null], "900 K": [-542, -374, -187, null]}, "seebeck_coefficient_with_scattering_by_density_of_states_microvolt_per_K": {"300 K": [-377, -189, -53, null], "600 K": [-468, -273, -102, null], "900 K": [-514, -323, -141, null]}, "conductivity_over_relaxation_time_1e18_per_ohm_m_s": {"300 K": [0.1, 1.0, 9.7, null], "600 K": [0.098, 0.98, 9.5, null], "900 K": [0.1, 0.94, 9.2, null]}, "undoped_seebeck_coefficient_microvolt_per_K": {"600 K": -490, "900 K": -321}, "undoped_seebeck_coefficient_with_scattering_by_density_of_states_microvolt_per_K": {"600 K": -918, "900 K": -620}, "undoped_conductivity_over_relaxation_time_1e18_per_ohm_m_s": {"600 K": 0.00047, "900 K": 0.029}, "undoped_carriers_of_each_sign_per_cm3": {"600 K": 3700000000000000.0, "900 K": 2.4e+17}, "fermi_level_above_the_conduction_band_bottom_eV": {"300 K": [-0.06, 0.0, 0.12, null], "600 K": [-0.18, -0.06, 0.1, null], "900 K": [-0.32, -0.14, 0.07, null]}, "conductivity_mass_in_electron_masses": {"300 K": [0.28, 0.28, 0.29, null], "600 K": [0.29, 0.29, 0.3, null], "900 K": [0.3, 0.3, 0.31, null]}, "seebeck_mass_in_electron_masses": {"300 K": [0.59, 0.6, 0.6, null], "600 K": [0.6, 0.6, 0.61, null], "900 K": [0.61, 0.61, 0.61, null]}, "highest_power_factor_over_relaxation_time_1e10_W_per_m_K2_s": {"300 K": 6.9, "600 K": 19, "900 K": 34}, "doping_at_that_power_factor_per_cm3": {"300 K": 4e+19, "600 K": 1e+20, "900 K": 2e+20}, "seebeck_coefficient_at_that_power_factor_microvolt_per_K": {"300 K": -135, "600 K": -134, "900 K": -134}, "gap_of_these_bands_eV": 1.11}, "structure": {"cell": {"a": 5.422}, "sites": [["Mg", "8c", 0.25, 0.25, 0.25], ["C", "4a", 0, 0, 0]], "relaxed_in": "r²SCAN", "starting_structure": "a calculated one from the Materials Cloud three-dimensional crystals database, as copied in the data set Massive Atomic Diversity"}, "ground_state": {"method": "r²SCAN", "program": "dft", "energy_above_hull_meV_per_atom": 161, "magnetic_order": "none"}, "notes_on_the_results": {"notes": ["The undoped crystal's own electrons and holes change the coefficient by 10 μV/K or more up to 10¹⁸ per cm³ at 900 K, and the second set's often at heavier doping and lower temperature too. Those values hang on the gap, and on giving electrons and holes the same relaxation time. r²SCAN usually makes a gap too narrow. HSE06 gives these bands a gap of 1.39 eV.", "The bands have a gap of 1.11 eV, against a gap of 1.11 eV without spin–orbit coupling.", "Within 0.3 eV of their bottom, the conduction bands have minima at X (3 valleys). Valleys with a barrier of under 15 meV between them count as one.", "The undoped values hang on the gap, and the coefficient above all on the assumption that electrons and holes have the same relaxation time. At 600 K they hold only for a perfect crystal, since a real one's defects can outnumber so few carriers. At 600 K the coefficient can be tens of μV/K off, since the sums count no state over 18 kT from the Fermi level. At 300 K the gap is too wide for the sums to give them.", "A null Seebeck coefficient at one doping is where the Fermi level would lie over 0.5 eV beyond the gap, which wasn't calculated."], "on_the_method": {"known_error": "In our only tests with gaps over 1 eV in r²SCAN, on three oxides and TiCoSb, whose gaps reach 2.2 eV, it fell short of all 14 measured coefficients, typically by a third."}}, "run_times": {"this_property": ["r²SCAN+SOC single point with band energies, 4 runs (3 atoms, 6×6×6 k-mesh): from 3 s (bands at 11 k-points) to 9 s (bands at 173 k-points) on 4 vCPUs (AMD EPYC), summing to 22 s.", "BoltzTraP2, band interpolation and Boltzmann transport (3 atoms, 4 bands, 330 irreducible k-points): 28 s on 4 vCPUs (AMD EPYC).", "BoltzTraP2, band interpolation and search for valleys (3 atoms, 4 bands, 330 irreducible k-points): 32 s on 4 vCPUs (AMD EPYC).", "Together these used 5.5 vCPU-minutes."]}}